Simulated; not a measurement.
{"formula": "LaAg2In3", "space_group": "C2/m", "property": "plasma frequency and Fermi velocity", "method": {"name": "r²SCAN", "program": "The DFT code and BoltzTraP2 26.3.1", "known_error": "In our tests on 28 metals, its plasma frequencies missed the measured ones by 13% in the median and were mostly too high, most of all in the magnets Fe and FeSn, at 1.7 and 2.6 times the measured."}, "notes": ["BoltzTraP2 interpolated the bands from 1566 irreducible k-points. The sums over the Fermi surface are at 300 K, without spin–orbit coupling. The plasma frequency is Drude's, unscreened. All electrons are taken to have one mean free path λ, which isn't calculated. Correlations that make electrons heavier are left out."], "structure": {"cell": {"a": 17.489, "b": 4.73, "c": 7.537, "beta": 110.71}, "sites": [["La", "4i", 0.1212, 0, 0.1735], ["Ag", "4i", 0.2262, 0, 0.7023], ["Ag", "4i", 0.4912, 0, 0.1771], ["In", "4i", 0.0606, 0, 0.6828], ["In", "4i", 0.3167, 0, 0.094], ["In", "4i", 0.3431, 0, 0.5056]], "relaxed_in": "r²SCAN", "starting_structure": "a calculated one from the Alexandria database"}, "values": {"plasma_frequency_eV": 3.56, "rms_fermi_velocity_1e5_m_per_s": 5.39, "resistivity_times_mean_free_path_1e-16_ohm_m2": 21.9, "lowest_plasma_frequency_eV": 2.57, "highest_plasma_frequency_eV": 4.53, "resistivity_times_mean_free_path_along_best_axis_1e-16_ohm_m2": 14.2, "resistivity_times_mean_free_path_along_worst_axis_1e-16_ohm_m2": 38.7}, "ground_state": {"method": "r²SCAN", "program": "dft", "energy_above_hull_meV_per_atom": 57, "magnetic_order": "none"}, "notes_on_the_results": {"notes": ["The plasma frequency is 4.53 eV along b, 3.31 at 23° from c and 2.57 at 18° from [101], with a root mean square of 3.56. On their own k-mesh, these sums have 0.41 states per eV and atom at the Fermi level.", "The resistivity times λ is 14.2 × 10⁻¹⁶ Ω m² along b, 24.5 at 22° from c and 38.7 at 17° from [101], with a harmonic mean of 21.9."]}, "run_times": {"this_property": ["r²SCAN single point with band energies, 8 runs (12 atoms, 160 k-points): from 14 s (bands at 72 k-points) to 74 s (bands at 783 k-points) on 16 vCPUs, summing to 5.5 min.", "BoltzTraP2, band interpolation and Boltzmann transport, 4 runs (12 atoms, 6 bands): from 2 s (72 irreducible k-points) to 9 s (1,566 irreducible k-points) on 4 vCPUs (AMD EPYC), summing to 17 s.", "Together these used 89 vCPU-minutes."]}}